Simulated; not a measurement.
{"formula": "LaAg3In2", "space_group": "Cmmm", "property": "relaxed structure and formation energy", "method": {"name": "r²SCAN", "program": "dft", "known_error": "On alloys and other crystals with few anions or none in our tests, it missed measured formation enthalpies by 0.05 eV per atom and volumes by 1.5% on average. Its competing phases and elements may have used any of our builds. Put on one zero, their energies agreed within 0.13 meV per atom in nine of ten, but about one magnetic run in fifty ended in another state."}, "notes": ["A learned potential took the relaxation's first steps, and DFT finished it. No distortion of lower symmetry was looked for, except any that an order of spins or orbitals brings, so the crystal may be unstable against one.", "The hull is built from a list of measured and predicted phases of these elements, in the same method. Most of those were relaxed by a learned potential and then loosely by DFT, which in a few left the potential's cell as it was.", "In our tests the cohesive energies of 22 transition metals missed by 0.4 eV per atom on average, and a compound carries its elements' errors in proportion.", "The states at the Fermi level are averaged over about 0.1 eV.", "A label such as Ag1 counts that element's sites, in the structure's order.", "The formation energy is relative to double hcp La, fcc Ag and tetragonal In.", "Our list of phases has no other structure of this formula, so none was compared."], "structure": {"cell": {"a": 5.901, "b": 9.803, "c": 4.701}, "sites": [["La", "2a", 0, 0, 0], ["Ag", "2c", 0.5, 0, 0.5], ["Ag", "4i", 0, 0.3398, 0], ["In", "4f", 0.25, 0.25, 0.5]], "relaxed_in": "r²SCAN", "before_relaxation": {"source": "a guess, made by putting other elements into another crystal's structure, and relaxing or resizing it with learned potentials", "space_group": "Cmmm", "cell": {"a": 5.829, "b": 9.75, "c": 4.693}, "sites": [["La", "2a", 0, 0, 0], ["Ag", "2c", 0.5, 0, 0.5], ["Ag", "4i", 0, 0.3399, 0], ["In", "4f", 0.25, 0.25, 0.5]]}}, "values": {"formation_energy_eV_per_atom": -0.342, "energy_above_hull_meV_per_atom": 4, "cohesive_energy_eV_per_atom": 3.23, "band_gap_eV": 0.0, "states_at_fermi_level_per_eV_per_atom": 0.4, "unenhanced_sommerfeld_coefficient_mJ_per_K2_per_mol_of_atoms": 0.95, "density_g_per_cm3": 8.45, "volume_Å3_per_atom": 22.66, "magnetic_order": "none", "dimensions_of_bonding": 3, "is_polar": false, "nearest_neighbours_Å": {"Ag–Ag": 2.83, "Ag–In": 2.86, "La–Ag": 3.33}, "neighbours": {"La": "10 Ag (2 at 3.33, 4 at 3.34 and 4 at 3.77 Å) and 8 In at 3.70 Å", "Ag1": "4 Ag at 2.83 Å, 4 In at 2.86 Å and 4 La at 3.77 Å [icosahedron]", "Ag2": "5 Ag (2 at 2.83, 1 at 3.14 and 2 at 3.44 Å), 4 In at 2.91 Å and 3 La (1 at 3.33 and 2 at 3.34 Å)", "In": "6 Ag (2 at 2.86 and 4 at 2.91 Å), 2 In at 2.95 Å and 4 La at 3.70 Å [icosahedron]"}, "lowest_mixture_of_other_formulas": [{"formula": "La3Ag4In7", "space_group": "C2/m", "share_of_atoms": 0.583, "formation_energy_eV_per_atom": -0.469, "structure_is_from": "Alexandria"}, {"formula": "LaAg4In", "space_group": "F-43m", "share_of_atoms": 0.25, "formation_energy_eV_per_atom": -0.29, "structure_is_from": "Alexandria"}, {"formula": "Ag", "share_of_atoms": 0.167}], "energy_above_that_mixture_meV_per_atom": 4}, "notes_on_the_results": {"notes": ["The relaxed crystal is itself among the listed phases, one built by analogy with a form of LaAg₃Al₂.", "No lower state came from starting with parallel or opposed spins."]}, "run_times": {"relaxation_and_ground_state": ["The learned potential PET-MAD, first guess at the structure, which DFT may not use (6 atoms): 12 s on 4 vCPUs (AMD EPYC).", "r²SCAN single point, 12 runs: from 7 s (6 atoms, 252 k-points, light settings) to 23 s (12 atoms, 144 k-points, spin-polarised, light settings) on 4 vCPUs (AMD EPYC), summing to 2.5 min.", "r²SCAN single point, 2 runs (12 atoms, spin-polarised, light settings): 13 s (126 k-points) and 14 s (128 k-points) on 16 vCPUs (AMD EPYC).", "r²SCAN relaxation (6 atoms, 288 k-points, 5 steps): 15 s on 4 vCPUs (AMD EPYC).", "r²SCAN relaxation (6 atoms, 672 k-points, 4 steps): 10 s on 16 vCPUs (AMD EPYC).", "r²SCAN single point with band energies (6 atoms, 336 k-points, bands at 266 k-points): 11 s on 16 vCPUs (AMD EPYC).", "Together these used 25 vCPU-minutes."]}}